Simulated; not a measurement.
{"formula": "Ba6AsTe2Cl3", "space_group": "C2/m", "property": "plasma frequency and Fermi velocity", "method": {"name": "r²SCAN+rVV10", "program": "The DFT code and BoltzTraP2 26.3.1", "known_error": "In our tests on 28 metals, its plasma frequencies missed the measured ones by 13% in the median and were mostly too high, most of all in the magnets Fe and FeSn, at 1.7 and 2.6 times the measured."}, "notes": ["BoltzTraP2 interpolated the bands from 402 irreducible k-points. The sums over the Fermi surface are at 300 K, without spin–orbit coupling. The plasma frequency is Drude's, unscreened. All electrons are taken to have one mean free path λ, which isn't calculated. Correlations that make electrons heavier are left out."], "values": {"plasma_frequency_eV": 2.9, "rms_fermi_velocity_1e5_m_per_s": 5.66, "resistivity_times_mean_free_path_1e-16_ohm_m2": 34.0, "lowest_plasma_frequency_eV": 2.8, "highest_plasma_frequency_eV": 2.95, "resistivity_times_mean_free_path_along_best_axis_1e-16_ohm_m2": 32.3, "resistivity_times_mean_free_path_along_worst_axis_1e-16_ohm_m2": 35.9}, "structure": {"cell": {"a": 8.303, "b": 14.362, "c": 7.822, "beta": 110.72}, "sites": [["Ba", "4i", 0.2315, 0, 0.7477], ["Ba", "8j", 0.2426, 0.1581, 0.2534], ["As", "2a", 0, 0, 0], ["Te", "4g", 0, 0.3334, 0], ["Cl", "2d", 0, 0.5, 0.5], ["Cl", "4h", 0, 0.17, 0.5]], "relaxed_in": "r²SCAN+rVV10", "starting_structure": "a calculated one from the Alexandria database"}, "ground_state": {"method": "r²SCAN+rVV10", "program": "dft", "energy_above_hull_meV_per_atom": 18, "magnetic_order": "none"}, "notes_on_the_results": {"notes": ["The plasma frequency is 2.80 eV at 8° from [101] and 2.95 across that direction, with a root mean square of 2.90. On their own k-mesh, these sums have 0.37 states per eV and atom at the Fermi level.", "The resistivity times λ is 32.3 × 10⁻¹⁶ Ω m² along b, 34.1 at 10° from [10−1] and 35.9 at 14° from [101], with a harmonic mean of 34.0."]}, "run_times": {"this_property": ["r²SCAN+rVV10 single point with band energies, 5 runs (12 atoms, 5×5×5 k-mesh): from 15 s (bands at 63 k-points) to 63 s (bands at 320 k-points) on 16 vCPUs (Intel Xeon), summing to 3.0 min.", "BoltzTraP2, band interpolation and Boltzmann transport, 3 runs (12 atoms): from 2 s (4 bands, 63 irreducible k-points) to 2 s (5 bands, 402 irreducible k-points) on 4 vCPUs (AMD EPYC), summing to 6 s.", "Together these used 48 vCPU-minutes."]}}